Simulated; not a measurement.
{"formula": "YS", "space_group": "Fm-3m", "property": "surface energy and work function", "of": {"face": "(1 1 1)", "terminations": ["S, with Y at 1.59 Å beneath it as cut", "Y, with S at 1.59 Å beneath it as cut"]}, "method": {"name": "r²SCAN on a slab", "program": "dft", "known_error": "In our r²SCAN tests, work functions were 0.2 eV too low on average and up to 0.7 (37 faces of 16 crystals), and five elements' mean surface energies within 21% of measurement; compounds' are untested."}, "notes": ["The surface stress is rough: in our test on one face of a metal, it went from 0.8 to 1.9 N/m with the mesh and the thickness.", "The cut breaks 22.7 Y–S (2.76 Å) bonds per nm², for the two new faces together.", "The slab's two sides differ, so its energy and stress are their means, and any pair of numbers is in the order of the terminations.", "The slab is bare and stoichiometric. A learned potential (PET-OMat) chose its cut and starting positions, from which r²SCAN relaxed it, with its middle held. A reconstruction may have been missed, and no other thickness was tried."], "structure": {"cell": {"a": 5.526}, "sites": [["Y", "4a", 0, 0, 0], ["S", "4b", 0.5, 0.5, 0.5]], "relaxed_in": "r²SCAN", "starting_structure": "a measured one from the Crystallography Open Database", "slab": {"atoms": 10, "thickness_A": 16.0, "surface_cell": {"a": 3.91, "b": 3.91, "gamma": 120.0}}}, "values": {"mean_surface_energy_J_per_m2": 1.24, "work_function_eV": [5.18, 3.85], "mean_tensile_surface_stress_averaged_over_directions_N_per_m": 0.2, "outer_atoms_move_out_from_slab_middle_A": [{"S": -0.01}, {"Y": -0.04}]}, "ground_state": {"method": "r²SCAN", "program": "dft", "energy_above_hull_meV_per_atom": 0, "magnetic_order": "none"}, "notes_on_the_results": {"notes": ["Another cut of this face gives 1.17 J/m²."]}, "run_times": {"this_property": ["The learned potential PET-OMat, first guess at the structure, which DFT may not use (2 atoms): 7 s on 4 vCPUs (AMD EPYC).", "The learned potential PET-OMat, screening and relaxations of candidate slabs, 3 runs (at most 112 atoms): from 18 s (1 face) to 42 s (7 faces) on 16 vCPUs, summing to 88 s.", "r²SCAN relaxation in a fixed cell, 5 runs (cell with vacuum, 5 steps): from 8 s (12 atoms, 100 k-points) to 53 s (32 atoms, 35 k-points) on 16 vCPUs, summing to 1.8 min.", "r²SCAN single point, 7 runs: from 16 s (2 atoms, 4,116 k-points) to 54 s (4 atoms, 2,380 k-points) on 4 vCPUs (AMD EPYC), summing to 3.6 min.", "r²SCAN single point, 3 runs (cell with vacuum): from 24 s (20 atoms, 112 k-points) to 68 s (32 atoms, 70 k-points) on 16 vCPUs (AMD EPYC), summing to 1.9 min.", "Together these used 98 vCPU-minutes.", "These runs were for 5 cuts of its faces together."]}}